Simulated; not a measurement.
{"formula": "CoIrGa2", "space_group": "P4/mmm", "property": "magnetic ground state among collinear orders", "method": {"name": "r²SCAN", "program": "dft", "known_error": "On metals of V to Ni other than oxides and halides in our tests, it told rightly whether a magnet has a net moment or is an antiferromagnet in 82 of 96, made strong magnets' net moments 14% too large on average, and gave moments to 13 of 22 that have no magnetic order. Its competing phases and elements may have used any of our builds. Put on one zero, their energies agreed within 0.13 meV per atom in nine of ten, but about one magnetic run in fifty ended in another state."}, "notes": ["The moments are spins alone, and a site's is that within a sphere whose radius is about 0.4 of its atom's shortest bond.", "The values with spin–orbit coupling rest on a further run, with no atom moved and the spins started along c. All the others leave it out.", "The polarisation is averaged over about 0.1 eV.", "Moments that are too large can reverse the polarisation's sign, as they do in iron.", "r²SCAN puts the magnetic metals Cr, Fe and Co too low in energy beside many of their compounds, so one that has been made can seem unstable, most of all where that element is among its competing phases.", "In our tests r²SCAN made most magnetic metals' net moments too large, a few by over half. A weak moment can be several times too large, and even a large one may not be real."], "caution": "Some of these results are doubtful; see the notes after them.", "values": {"magnetic_order": "ferromagnetic", "kind_of_order_is_decided_in_this_method": false, "net_moment_μB_per_formula_unit": 0.63, "magnetisation_T": 0.14, "site_moments_μB": {"Co": 0.86, "Ir": -0.06}, "spin_polarisation_at_fermi_level_percent": 20, "with_spin_orbit": {"sizes_of_spin_moments_μB": {"Co": 0.85}, "net_spin_moment_μB_per_formula_unit": 0.62}, "without_it_on_the_same_k_points": {"sizes_of_spin_moments_μB": {"Co": 0.85}, "net_spin_moment_μB_per_formula_unit": 0.62}, "list_of_orders": [{"order": "parallel spins", "energy_meV_per_magnetic_atom": 0}, {"order": "spins opposed in half of the Co–Co pairs at 2.94 Å and none at 5.91 Å", "energy_meV_per_magnetic_atom": 2.0}, {"order": "spins opposed in none of the Co–Co pairs at 2.94 Å and half at 5.91 Å", "energy_meV_per_magnetic_atom": 3.7}, {"order": "spins opposed in 1/4 of the Co–Co pairs at 2.94 Å and none at 5.91 Å", "energy_meV_per_magnetic_atom": 14.2}, {"order": "spins opposed in all of the Co–Co pairs at 2.94 Å and none at 5.91 Å", "energy_meV_per_magnetic_atom": 52}]}, "structure": {"cell": {"a": 2.94, "c": 5.914}, "sites": [["Co", "1a", 0, 0, 0], ["Ir", "1b", 0, 0, 0.5], ["Ga", "2h", 0.5, 0.5, 0.2316]], "relaxed_in": "r²SCAN", "starting_structure": "a calculated one from the Alexandria database"}, "ground_state": {"method": "r²SCAN", "program": "dft", "energy_above_hull_meV_per_atom": 58}, "notes_on_the_results": {"notes": ["By their coarse meshes of k-points, the list's energies can be several meV off.", "Another structure of this formula, one from the Materials Project in space group Fm-3m, lies 25 meV per atom below the crystal.", "The magnetic order is undecided, since the lowest states are too close to rank with confidence. One of them has opposed spins and no net moment, and the values are for another.", "This is the lowest state found from ten collinear starts. The list's distances and energies, per Co, are from rougher runs with fewer k-points, on the structure relaxed from parallel spins. With the two compared states relaxed and with the full k-points, the best other state lies 0.6 meV per Co higher. The list leaves out further states, from +16.7 up."]}}